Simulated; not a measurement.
{"formula": "Ag3O2(CO3)2", "space_group": "P2_1/c", "property": "electronic permittivity and Born charges", "method": {"name": "HSE06 perturbation theory, with the ions held, on the structure from r²SCAN, in its magnetic order", "program": "dft", "known_error": "In our tests of HSE06 on 15 magnetic insulators, beside four in which it gave no value or didn't finish, the electronic permittivity was typically 6% from the measured one, and no crystal's mean error was much over 10%, except in two compounds of Eu, whose values were 20 and 51% too high, but no tested crystal had a moment on a 4d or 5d metal."}, "notes": ["The structure's stability wasn't tested in HSE06.", "The remaining notes are on the crystal's structure and ground state.", "r²SCAN can choose the wrong magnetic order, or give one to a crystal that really has none."], "caution": "Some of these results are doubtful; see the notes after them.", "structure": {"cell": {"a": 5.149, "b": 5.999, "c": 11.204, "beta": 91.95}, "sites": [["Ag", "2a", 0, 0, 0], ["Ag", "4e", 0.2441, 0.0081, 0.5908], ["C", "4e", 0.3274, 0.6842, 0.3202], ["O", "4e", 0.0711, 0.1845, 0.4553], ["O", "4e", 0.1099, 0.5799, 0.3321], ["O", "4e", 0.4155, 0.7062, 0.2161], ["O", "4e", 0.4494, 0.7378, 0.9124]], "relaxed_in": "r²SCAN", "starting_structure": "a guess, made by putting other elements into another crystal's structure, and relaxing or resizing it with learned potentials"}, "values": {"electronic_permittivity": null, "refractive_index": null, "principal_refractive_indices": null, "birefringence": null, "reflectance_below_the_gap": null, "electronic_polarisability_Å3_per_formula_unit": null, "electronic_permittivity_tensor": null, "born_charges_e": null}, "ground_state": {"method": "r²SCAN", "program": "dft", "energy_above_hull_meV_per_atom": 55, "magnetic_order": "antiferromagnetic"}, "notes_on_the_results": {"notes": ["The numbers that follow are only as calculated, and are too unsure to count as results. The response to a field didn't converge with the k-points of our usual mesh, and a run on a finer one gave no result.", "Electronic permittivity ε∞, with the ions held: 8.48 along b, and from 4.54 to 10.54 in the plane of a and c, with a mean of 7.85. Well below the gap and above the vibrations, the mean gives a refractive index of 2.803, and the birefringence is 1.117.", "Born charges in e, as means over directions, with their range over an element's sites: Ag +1.42 to +3.24, C +3.58, O −2.69 to +0.20.", "Where the gap without exact exchange is narrow or closed, as it is here, HSE06's electronic permittivity can be far off.", "The remaining notes are on the crystal's structure and ground state.", "In r²SCAN, a gap as narrow as this crystal's is often half the real one, or less."]}, "run_times": {"this_property": ["HSE06 single point (52 atoms, 12 k-points, spin-polarised): 3.7 min on 16 vCPUs (Intel Xeon).", "HSE06 DFPT permittivity and Born charges with their ground state (52 atoms, 12 k-points, spin-polarised): 3.7 h on 32 vCPUs (Intel Xeon).", "PBEsol+U single point, 2 runs (52 atoms, spin-polarised): 6 s (16 k-points) and 37 s (60 k-points) on 16 vCPUs.", "PBEsol+U single point with band energies, 3 runs (52 atoms, 60 k-points, spin-polarised): from 51 s (bands at 15 k-points) to 2.2 min (bands at 86 k-points) on 16 vCPUs (Intel Xeon), summing to 4.5 min.", "HSE06 DFPT permittivity and Born charges with their ground state, out of memory (52 atoms, 48 k-points, spin-polarised): 5.0 h on 32 vCPUs (Intel Xeon).", "Together these used 282 vCPU-hours."]}}